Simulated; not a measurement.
{"molecule": "RhOF2", "what": "The cross section and rate for the ionisation of difluorooxorhodium by electrons, with its polarisability, in the gas", "formula": "F2ORh", "about": "Each species is calculated as one molecule in vacuum, in its lowest form found. Molecules are chosen to fill series, and some have never been made.", "series": ["The ions of MOF2, in the gas", "The ions of Rh(O)X2, in the gas", "The ions of RhOFₙ, in the gas"], "method": {"structure": "The lowest form found of the neutral, a doublet, from starts that the learned potential OrbMol-v2 proposed. It was relaxed in ωB97X-D3(BJ), in PySCF.", "cross_section": "The binary-encounter-Bethe (BEB) model of Kim and Rudd (Phys. Rev. A 50, 3954), a formula with no fitted constant, on the binding and kinetic energies of Hartree–Fock orbitals from PySCF 2.15.1. Those are in def2-TZVP. The level with the largest share (94%) of the orbital that ωB97X-D3(BJ)'s ion lacks is moved to ωB97M-V's vertical ionisation energy, as is any that lies above that, and the others keep Hartree–Fock's energies, which are often too deep. The rates depend strongly on those levels, so they're rougher than the peak. It's the total over all the ions that a collision gives, but leaves out excitation followed by autoionisation. Orbitals of like energies are listed together. Atoms beyond Ne have that basis uncontracted, and SBKJC core potentials, after Huo and Kim (Chem. Phys. Lett. 319, 576). Ionisation from those cores is left out.", "on_G₀W₀'s_levels": "The same sum, on ωB97X-D3(BJ)'s orbitals in that basis, with their binding energies from PySCF's G₀W₀ (density-fitted, by analytic continuation), and with no level moved. Each estimates a band of the photoelectron spectrum, without spin–orbit coupling, though beyond about 20 eV a real band often breaks up into satellites. Levels that DFT puts deeper than 40 eV only keep DFT's energies, and are marked so. A level's make-up is Löwdin's, in the free atoms' orbitals. Each spin has levels of its own, which only roughly stand for the ion's multiplets.", "dipole_and_polarisability": "ωB97M-V without its VV10 term, in PySCF, with all electrons in x2c-TZVPPall and diffuse functions. The polarisability is the electronic part alone, from the dipole in small static fields."}, "checks_against_measurements": ["On 1 measured peak cross section of a transition metal's compound, BEB on Hartree–Fock's levels is off by 0.30 Å² (2.0%), but that is too few to judge. BEB on G₀W₀'s levels is off by 9.7%.", "The rates, and the cross sections away from the peak, aren't checked.", "On 23 measured first photoelectron bands of transition metals' compounds (mostly closed shells), G₀W₀ is off by a mean of 0.25 eV (2.6%) and at most 0.7 eV, which passes the limit of 5% that was set beforehand. Their deeper levels aren't checked.", "On 16 measured polarisabilities (of hydrides, halides, three metallocenes and OsO4), ωB97M-V is off by a mean of 0.31 Å³ (3.6%), which passes the limit of 6% that was set beforehand, as do its trends. It had no case like this one, so this counts as unchecked."], "vertical_ionisation_energy_eV": {"ωB97M-V": 11.68, "PBE0-D3(BJ)": 11.48, "r²SCAN-D4": 11.14, "B2GP-PLYP-D3(BJ)": 11.83, "CCSD(T)": 11.59}, "Hartree–Fock_orbitals_[binding_eV,kinetic_eV,electrons]": [[13.6, 70.7, 1, "moved to the ionisation energy"], [13.7, 87.7, 1], [14.4, 91.4, 2], [14.9, 93.6, 1], [15.4, 74.3, 1], [15.8, 69.8, 1], [16.3, 82.2, 1], [16.7, 80.9, 3], [17.4, 78.7, 1], [17.9, 77.4, 3], [18.4, 76.3, 2], [19.3, 73.9, 2], [19.8, 70.5, 2], [20.7, 73.7, 1], [22.3, 68.1, 1], [35.5, 82.6, 1], [39.5, 88.3, 1], [41.7, 105.8, 4], [69.0, 65.7, 3], [70.5, 65.0, 3], [107.3, 43.5, 2], [563.9, 794.6, 2], [714.7, 1013.4, 4]], "BEB_cross_section_Å²": {"12 eV": 0.00828, "15 eV": 0.131, "20 eV": 0.949, "30 eV": 3.12, "50 eV": 5.46, "70 eV": 6.45, "100 eV": 6.94, "200 eV": 6.43, "500 eV": 4.28, "1000 eV": 2.74}, "its_peak": {"eV": 114, "Å²": 6.98}, "BEB_rate_coefficient_for_Maxwellian_electrons_m³_per_s": {"kT = 2 eV": {"value": 2.6e-17, "with_the_methods'_highest_and_lowest_ionisation_energies": [2.5e-17, 3e-17]}, "kT = 3 eV": {"value": 3.6e-16, "with_the_methods'_highest_and_lowest_ionisation_energies": [3.5e-16, 3.9e-16]}, "kT = 5 eV": {"value": 3.8e-15, "with_the_methods'_highest_and_lowest_ionisation_energies": [3.8e-15, 3.9e-15]}, "kT = 10 eV": {"value": 2.9e-14, "with_the_methods'_highest_and_lowest_ionisation_energies": [2.9e-14, 3e-14]}}, "on_G₀W₀'s_levels": {"G₀W₀_levels_[binding_eV,kinetic_eV,electrons,make-up]": [[11.5, 74.4, 1, "69% Rh 4d"], [11.6, 91.3, 2, "55% Rh 4d, 26% F 2p"], [11.8, 75.8, 1, "68% Rh 4d, 20% F 2p"], [12.0, 91.8, 1, "62% Rh 4d, 38% F 2p"], [14.4, 79.4, 3, "67% F 2p, 30% O 2p"], [14.8, 80.3, 4, "76% F 2p, 22% O 2p"], [15.1, 79.7, 1, "80% F 2p"], [15.7, 76.2, 2, "62% F 2p, 38% Rh 4d"], [15.9, 67.5, 1, "40% Rh 4d, 30% O 2p"], [16.4, 80.6, 2, "69% F 2p, 24% Rh 4d"], [17.4, 72.9, 1, "38% O 2p, 35% Rh 4d"], [17.5, 70.3, 2, "44% Rh 4d, 33% O 2p"], [17.8, 73.4, 1, "41% O 2p, 36% Rh 4d"], [17.9, 73.0, 1, "40% Rh 4d, 34% F 2p"], [30.8, 85.6, 1, "83% O 2s"], [31.8, 87.1, 1, "84% O 2s"], [35.9, 107.2, 4, "93% F 2s"], [60.0, 65.9, 2, "100% Rh 4p", "DFT's"], [61.5, 65.4, 3, "98% Rh 4p", "DFT's"], [63.1, 65.0, 1, "96% Rh 4p", "DFT's"], [94.7, 44.0, 2, "98% Rh 4s", "DFT's"], [526.7, 793.9, 2, "100% O 1s", "DFT's"], [673.9, 1012.9, 4, "100% F 1s", "DFT's"]], "BEB_cross_section_Å²": {"12 eV": 0.0335, "15 eV": 0.434, "20 eV": 1.96, "30 eV": 4.59, "50 eV": 7.24, "70 eV": 8.27, "100 eV": 8.7, "200 eV": 7.83, "500 eV": 5.11, "1000 eV": 3.24}, "its_peak": {"eV": 105, "Å²": 8.71}, "BEB_rate_coefficient_for_Maxwellian_electrons_m³_per_s": {"kT = 2 eV": 6.9e-17, "kT = 3 eV": 7.9e-16, "kT = 5 eV": 6.8e-15, "kT = 10 eV": 4.4e-14}, "agreement": "Its first level, at 11.50 eV, is 2% below ωB97M-V's vertical ionisation energy without its spin–orbit shift. Its peak is 25% above that on Hartree–Fock's levels, and its rate at kT = 3 eV is 121% above theirs."}, "in_ωB97M-V": {"dipole_moment_D": 1.77, "mean_polarisability_Å³": 5.54}, "atoms_in_ωB97X-D3(BJ)_Å": "Rh 0.000 0.000 0.000; O 0.329 0.956 -1.257; F 1.140 -0.429 1.383; F -1.592 -0.867 0.329", "run_times": ["ωB97X-D3(BJ) relaxations of a neutral species, with its vibrations, and its single points in four functionals and with spin–orbit coupling, and its ions at that structure, its Hartree–Fock orbitals and its dipole in small fields, in PySCF (4 atoms): 1,209 s on 4 vCPUs (AMD EPYC).", "ωB97X-D3(BJ) single points of a neutral and its cation, with the neutral's Hartree–Fock orbitals and G0W0 levels, in PySCF (4 atoms): 22 s on 4 vCPUs (AMD EPYC)."]}